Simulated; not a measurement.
{"formula": "Ba3GaN3", "space_group": "P6_3/m", "property": "band gap", "method": {"name": "HSE06, without phonons or spin–orbit coupling, but for the values that name the coupling", "program": "dft", "known_error": "In our tests on 150 semiconductors to which it gave 1 to 4 eV, HSE06 missed the measured gap by 0.3 eV on average, and was up to about 1 eV too narrow in ionic ones."}, "values": {"band_gap_eV": 1.17, "gap_type": "indirect", "valence_top_at": "K", "conduction_bottom_at": "Γ", "least_direct_gap_eV": 1.28, "least_direct_gap_at": "Γ", "band_gap_with_spin_orbit_eV": 1.17}, "structure": {"cell": {"a": 8.013, "c": 5.764}, "sites": [["Ba", "6h", 0.3615, 0.0691, 0.25], ["Ga", "2c", "1/3", "2/3", 0.25], ["N", "6h", 0.1085, 0.6914, 0.25]], "relaxed_in": "r²SCAN", "starting_structure": "a calculated one from the Materials Project"}, "ground_state": {"method": "r²SCAN", "program": "dft", "energy_above_hull_meV_per_atom": 0, "band_gap_eV": 0.63, "magnetic_order": "none"}, "notes_on_the_results": {"notes": ["Spin–orbit coupling doesn't change the gap in r²SCAN on this structure, and so is taken not to change HSE06's."]}, "run_times": {"this_property": ["HSE06 single point with band energies (14 atoms, 80 k-points, bands at 3 k-points): 43 s on 16 vCPUs (AMD EPYC).", "r²SCAN+SOC single point with band energies (14 atoms, 80 k-points, with a search for the band edges over many further k-points): 21 s on 16 vCPUs (AMD EPYC).", "Together these used 17 vCPU-minutes.", "Of these, the runs added for a study of the band edges with spin–orbit coupling (methods run: r²SCAN+SOC) used 5.6 vCPU-minutes.", "A calculation may also rest on runs that weren't added for it."]}}